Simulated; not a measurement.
{"formula": "Eu2RhPdGa4", "space_group": "Amm2", "property": "Bader charges", "method": {"name": "r²SCAN, with Bader's analysis of the density", "program": "our DFT code", "known_error": "In our tests on over 100 crystals, our DFT code's and VASP's mean charges of an element differed by 0.01 e in the median, and by about 0.3 e at most, in perchlorates, where our DFT code's match a calculation with all the electrons."}, "notes": ["A Bader charge is not an oxidation state: in a salt it's usually smaller, and in an alloy it also counts how the atoms share the space.", "Our own script averages the atoms' charges, and gives any maximum of the density on a bond between two like atoms of a non-metal or metalloid to those atoms.", "Electrons between the atoms, as in an electride, count as an atom's unless the density has a maximum there.", "The remaining notes are on the crystal's structure and ground state.", "r²SCAN puts Eu's filled 4f levels too high, which narrows the gap of a compound of divalent Eu or closes it, and its volume can be 5% too small.", "r²SCAN can choose the wrong magnetic order in a metal."], "structure": {"cell": {"a": 7.179, "b": 4.209, "c": 10.641}, "sites": [["Eu", "2a", 0, 0, 0], ["Eu", "2b", 0.5, 0, 0.119], ["Rh", "2a", 0, 0, 0.2729], ["Pd", "2b", 0.5, 0, 0.8425], ["Ga", "4c", 0.1902, 0, 0.7188], ["Ga", "4c", 0.303, 0, 0.399]], "relaxed_in": "r²SCAN", "starting_structure": "a calculated one from the Open Quantum Materials Database"}, "values": {"mean_charges_e": {"Eu": 1.3, "Rh": -1.17, "Pd": -1.09, "Ga": -0.08}, "mean_basin_volumes_Å3": {"Eu": 20.1, "Rh": 21.6, "Pd": 21.5, "Ga": 19.3}}, "ground_state": {"method": "r²SCAN", "program": "our DFT code", "energy_above_hull_meV_per_atom": 36, "magnetic_order": "ferromagnetic"}, "run_times": {"this_property": ["Our DFT code, r²SCAN single point with Bader charges (8 atoms, 576 k-points, spin-polarised): 85 s on 16 vCPUs (Intel Xeon)."]}}